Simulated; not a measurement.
{"formula": "Ba3SrIr", "space_group": "Cc", "property": "magnetic moments under pressure", "method": {"name": "r²SCAN+rVV10, from cells of slightly less and more volume with the shape and atoms relaxed, at 0 K", "program": "dft", "known_error": "In our tests of r²SCAN on three strongly magnetic metals, the net moment's fall with pressure was within 12% of the measured one in two of them, but three times too small in YFe₂, and in 29 crystals whose d ln m/d ln V was 1 or more, another meta-GGA found no magnetic order in half, and typically differed by a factor of two in the rest."}, "notes": ["Its molecules, chains or layers are only weakly bound to one another, so the modulus, and any slope per GPa, is rough.", "The values leave out spin–orbit coupling."], "caution": "The crystal's structure or ground state is in some doubt; see the notes after the results.", "values": {"log_moment_slope_with_log_volume": -1.0, "hydrostatic_bulk_modulus_GPa": 11.2}, "structure": {"cell": {"a": 8.76, "b": 17.565, "c": 7.759, "beta": 124.01}, "sites": [["Ba", "4a", 0, 0.0662, 0], ["Ba", "4a", 0.004, 0.1952, 0.5302], ["Ba", "4a", 0.4839, 0.1904, 0.4692], ["Sr", "4a", 0.4808, 0.0657, 1.0001], ["Ir", "4a", 0.2349, 0.1801, 0.9989]], "relaxed_in": "r²SCAN+rVV10", "starting_structure": "a calculated one from the Alexandria database"}, "ground_state": {"method": "r²SCAN+rVV10", "program": "dft", "energy_above_hull_meV_per_atom": 14, "magnetic_order": "ferromagnetic", "kind_of_order_is_decided_in_this_method": false}, "notes_on_the_results": {"notes": ["With 2% less and more volume (steps of 0.02 in ln V), and the shape and atoms relaxed, in the same magnetic order, the pressure changes by +0.23 and −0.22 GPa, which is a bulk modulus of 11.2 GPa. Each 1% of volume changes a by 0.31%, b by 0.32% and c by 0.46%, and the angles too.", "The integral of the spin density's size, which is 0.22 μB per atom, changes by +1.87% when squeezed and by −2.12% when stretched, so d ln m/d ln V is −1.00. The net moment changes by +0.005 and −0.004 μB per formula unit.", "The remaining notes are on the crystal's structure and ground state.", "The magnetic order is undecided, since no order with opposed spins was tried. DFT often gives a metal weak moments that the real one lacks, so this one's may not be real."]}, "run_times": {"this_property": ["r²SCAN+rVV10 relaxation in a fixed cell, 7 runs (10 atoms, 180 k-points, spin-polarised): from 1.8 min (1 step) to 17 min (3 steps) on 16 vCPUs, summing to 56 min."]}}